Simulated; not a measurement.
{"formula": "Sn2TeSe6", "space_group": "C2/m", "property": "one free layer's structure and bands, and the energy to peel it off the crystal", "method": {"name": "r²SCAN+rVV10, with HSE06 for the gap that is marked so", "program": "dft", "known_error": "In our tests its exfoliation energies lay within the wide scatter of measurements for three crystals and 35% under the one measurement for a fourth, the gaps of 11 monolayers were on average a fifth narrower than tunnelling spectra give on a substrate (which itself narrows them), and the ionisation energies of three dichalcogenides were within 0.15 eV of the usual values on a substrate, so that with the narrow gaps their affinities came out 0.4 to 0.6 eV too large, while wide-gap BN's ionisation energy was 1.5 eV too small. Those tests were all without HSE06."}, "notes": ["Here k is in the reciprocal vectors of the layer's cell.", "The layer's other figures leave out spin–orbit coupling.", "The shortest contact between the crystal's layers is Se–Se.", "The layer was relaxed with about 14 Å of vacuum between its images, keeping its symmetry, and wasn't tested for distortions or unstable vibrations. Its cell is converged to about 0.3% by its stress, with any steps made between relaxations in fixed cells.", "The space group and the ground state are the bulk crystal's, as are the sizes of the errors in the later notes, though their warnings about the method hold for the layer too."], "caution": "Some of these results are doubtful; see the notes after them.", "structure": {"free_layer": {"layer_group_in_its_standard_setting": "c2/m11", "cell": {"a": 3.854, "b": 10.187, "gamma": 100.9}, "columns": ["element", "x", "y", "height_Å"], "atoms": [["Sn", 0.6675, 0.3351, -0.003], ["Sn", 0.3325, 0.6649, 0.003], ["Te", 0.0, 0.0, 0.0], ["Se", 0.5596, 0.1192, -1.645], ["Se", 0.885, 0.7699, -1.599], ["Se", 0.2226, 0.4452, -1.572], ["Se", 0.7774, 0.5548, 1.572], ["Se", 0.115, 0.2301, 1.599], ["Se", 0.4404, 0.8808, 1.645]], "relaxed_in": "r²SCAN+rVV10"}, "bulk_crystal": {"cell": {"a": 16.674, "b": 3.864, "c": 7.734, "beta": 103.06}, "sites": [["Sn", "4i", 0.3327, 0, 0.6649], ["Te", "2a", 0, 0, 0], ["Se", "4i", 0.1725, 0, 0.0898], ["Se", "4i", 0.166, 0, 0.5824], ["Se", "4i", 0.5002, 0, 0.7376]], "relaxed_in": "r²SCAN+rVV10", "starting_structure": "a calculated one from the Alexandria database"}}, "values": {"exfoliation_energy_meV_per_Å2": 17.4, "exfoliation_energy_meV_per_atom": 75, "layer_band_gap_eV": 0.76, "layer_gap_is_direct": false, "layer_least_direct_gap_eV": 1.42, "layer_valence_top_at": "a point near k = (0.2, −0.1)", "layer_conduction_bottom_at": "Γ", "layer_band_gap_hse06_eV": 1.06, "layer_band_gap_with_spin_orbit_eV": 0.73, "layer_ionisation_energy_eV": 5.81, "layer_electron_affinity_eV": 5.05, "layer_magnetic_order": "none", "layer_thickness_between_outermost_nuclei_Å": 3.29, "layer_strain_when_freed_percent": {"least": -0.3, "greatest": -0.1}, "layer_spacing_in_the_crystal_Å": 6.28, "shortest_contact_between_layers_Å": 3.67}, "ground_state": {"method": "r²SCAN+rVV10", "program": "dft", "energy_above_hull_meV_per_atom": 8, "magnetic_order": "none"}, "notes_on_the_results": {"notes": ["Where the edges lie is less sure than the gap, since other valleys may come close.", "In HSE06, by the DFT code, at the same positions and without spin–orbit coupling, the layer's gap is 1.06 eV, indirect by 0.70 eV. The crystal's gap in HSE06 is 0.59 eV.", "In the DFT code's r²SCAN+rVV10, the layer's gap is 0.73 eV with spin–orbit coupling and 0.76 eV without.", "The remaining notes are on the crystal's structure and ground state.", "In r²SCAN+rVV10, a gap as narrow as this crystal's is often half the real one, or less."]}, "run_times": {"this_property": ["r²SCAN+rVV10 single point, 9 runs (9 atoms): from 14 s (20 k-points) to 27 s (144 k-points) on 4 vCPUs (AMD EPYC), summing to 3.4 min.", "r²SCAN+rVV10 single point (9 atoms, 144 k-points): 17 s on 16 vCPUs (AMD EPYC).", "r²SCAN+rVV10 relaxation in a fixed cell, 4 runs (9 atoms, 24 k-points, cell with vacuum, 4 steps): 9 to 12 s each on 16 vCPUs (AMD EPYC), summing to 42 s.", "r²SCAN+rVV10 single point with band energies, 4 runs (9 atoms, 24 k-points, cell with vacuum): from 12 s (bands at 40 k-points) to 18 s (bands at 74 k-points) on 16 vCPUs (AMD EPYC), summing to 61 s.", "HSE06 single point with band energies (9 atoms, 20 k-points, bands at 6 k-points): 35 s on 32 vCPUs (AMD EPYC).", "HSE06 single point with band energies (9 atoms, 80 k-points, bands at 6 k-points): 44 s on 16 vCPUs (AMD EPYC).", "r²SCAN+rVV10+SOC single point with band energies (9 atoms, 20 k-points, bands at 14 k-points): 24 s on 16 vCPUs (AMD EPYC).", "Together these used 82 vCPU-minutes."]}}